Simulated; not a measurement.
{"formula": "Ag3IrBr2F6", "space_group": "C2/m", "property": "magnetic ordering temperature, exchange couplings and magnons", "method": {"name": "r²SCAN fit to collinear orders' energies, with a classical Monte Carlo", "program": "The DFT code and UppASD 6.0.2", "known_error": "On insulators in our tests, it came within a quarter of the measured ordering temperature for 8 of 17, and was mostly too high."}, "notes": ["The couplings are from the energies of collinear orders, with the relaxed crystal held. 10 runs were made, in cells of up to 24 atoms. The k-meshes have 96 to 100 points.", "The Curie–Weiss temperature is much rougher than an ordering temperature, and can have the wrong sign where couplings compete.", "A coupling's neighbours are the number of such pairs that an atom of its first site has, on average.", "With the same couplings, quantum spins S would have mean-field and Curie–Weiss temperatures (S + 1)/S times as large as these classical ones.", "The values leave out spin–orbit coupling.", "The remaining notes are on the crystal's structure and ground state.", "The magnetic orders were compared without spin–orbit coupling, which is strong on Ir, and can change which is lowest.", "r²SCAN can choose the wrong magnetic order, or give one to a crystal that really has none."], "caution": "Some of these results are doubtful; see the notes after them.", "structure": {"cell": {"a": 13.439, "b": 6.741, "c": 4.721, "beta": 88.87}, "sites": [["Ag", "2a", 0, 0, 0], ["Ag", "4f", 0.25, 0.25, 0.5], ["Ir", "2d", 0, 0.5, 0.5], ["Br", "4i", 0.1883, 0, 0.1323], ["F", "4i", 0.3862, 0, 0.739], ["F", "8j", 0.0653, 0.2925, 0.7076]], "relaxed_in": "r²SCAN", "starting_structure": "a calculated one from the Alexandria database"}, "values": {"neel_temperature_K": 34, "mean_field_temperature_K": 50, "curie_weiss_temperature_K": -59, "model_keeps_the_order": true, "magnon_bandwidth_meV": 15, "fastest_magnon_speed_km_per_s": 15, "slowest_magnon_speed_km_per_s": 4.0, "mean_spins_with_what_they_induce_μB": {"Ir": 1.9}, "chief_couplings": [{"pair": "Ir–Ir", "distance_Å": 4.72, "neighbours": 2, "spins": "parallel", "J_meV": 0.36}, {"pair": "Ir–Ir", "distance_Å": 6.74, "neighbours": 2, "spins": "parallel", "J_meV": -0.5}, {"pair": "Ir–Ir", "distance_Å": 7.52, "neighbours": 4, "spins": "opposed", "J_meV": -2.81}, {"pair": "Ir–Ir", "distance_Å": 8.23, "neighbours": 4, "spins": "parallel", "J_meV": -0.22}, {"pair": "Ir–Ir", "distance_Å": 8.81, "neighbours": 4, "spins": "opposed", "J_meV": -0.73}]}, "ground_state": {"method": "r²SCAN", "program": "dft", "energy_above_hull_meV_per_atom": 0, "magnetic_order": "antiferromagnetic"}, "notes_on_the_results": {"notes": ["They are fitted to E = −Σ J e·e over pairs of unit vectors, so a positive J favours parallel spins. There are 5 couplings, out to 8.8 Å, which take in those of longer bonds. They have as many terms as there are energies, so nothing tests the fit. In this method it is a metal, whose couplings can reach much further than these cells show, so the fit is rougher than an insulator's.", "All of one atom's couplings add up to: Ir +12.9 meV. In such a sum each counts as positive where it favours this order. In the model, parallel spins lie 14 meV per spin above this order, with the structure held.", "In the model this order is stable against every small turn, so no spiral, canting or other order lies lower.", "The magnons are from linear spin-wave theory without anisotropy. The higher magnons would be broadened by the electrons' spin flips.", "The remaining notes are on the crystal's structure and ground state.", "Without a U, the gap in r²SCAN of a compound with moments on an open d shell can be several times too narrow."]}, "run_times": {"this_property": ["r²SCAN single point, 10 runs (24 atoms, spin-polarised): from 18 s to 51 s (both of those: 100 k-points) on 16 vCPUs, summing to 5.9 min.", "UppASD, classical Heisenberg Monte Carlo temperature scan with the model's ground state and spin waves (2 spins and 16 couplings per cell, supercells of some thousands of spins): 15 s on 16 vCPUs (Intel Xeon).", "Together these used 99 vCPU-minutes."]}}